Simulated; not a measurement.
{"formula": "Mg3Ru2CuSn3", "space_group": "P-62m", "property": "optical response and colour of a metal", "method": {"name": "r²SCAN", "program": "dft", "known_error": "In our tests on 21 metals, its reflectance near 633 nm missed the measured one by 4 percentage points in the median, but by 19 to 28 in copper, TiN and AuAl₂, and in an earlier test by 38 in VN."}, "notes": ["The spectrum is that of independent particles, without local fields or spin–orbit coupling. The free electrons' damping isn't calculated, but taken as 0.1 eV. The transitions between bands are smeared by 0.1 eV, and their lifetimes, which would smooth peaks and dips, are left out.", "A reflectance is a flat surface's at normal incidence, and the colour is that of its mirror reflection in daylight. They and ε are means over polarisations. The film is free-standing and has that mean ε, and the sunlight is AM1.5G. The sphere is far smaller than the wavelength, and a value for a range is a mean over photon energy. The dip is the lowest clear local minimum from 390 to 750 nm, and its place is only rough.", "The lowest plasmon is taken as the first energy at which ε₁ rises through zero with an ε₂ under 2, or under 5 if that zero is sharp. The strongest peak of energy loss can lie far higher. Over 8 eV ε₁ often grazes zero, so the plasmon can be many eV wide, and another zero could have counted. Its energy hasn't been tested against measurement."], "values": {"unscreened_plasma_energy_of_free_electrons_eV": 3.41, "least_unscreened_plasma_energy_over_polarisations_eV": 3.21, "polarisation_of_plasmon_and_onset": "none, as they are those of the mean ε", "lowest_plasmon_eV": 16.27, "interband_onset_eV": null, "reflectance_percent": {"450 nm": 45, "550 nm": 43, "633 nm": 46, "650 nm": 47}, "permittivity_at_633_nm": {"ε1": 3.9, "ε2": 17}, "dip_in_reflectance": {"wavelength_nm": 550, "reflectance_percent": 43}, "interband_ε2": {"0.5 eV": 40, "0.75 eV": 47, "1 eV": 29, "1.25 eV": 18, "1.5 eV": 20, "2 eV": 16, "3 eV": 17, "5 eV": 12}, "colour_CIELAB": {"L*": 72, "a*": 3, "b*": -1, "C*": 3}, "sunlight_absorbed_by_an_opaque_piece_percent": 48, "daylight_through_a_10_nm_film_percent": 30, "width_of_hyperbolic_range_eV": 0.0, "absorption_of_a_small_sphere_in_water_um2_per_um3": {"400 to 700 nm": 12, "700 to 1350 nm": 6.3}, "mean_interband_ε2_from_800_to_2500_nm": 30}, "structure": {"cell": {"a": 7.394, "c": 3.31}, "sites": [["Mg", "3f", 0.2708, 0, 0], ["Ru", "2c", "1/3", "2/3", 0], ["Cu", "1b", 0, 0, 0.5], ["Sn", "3g", 0.6191, 0, 0.5]], "relaxed_in": "r²SCAN", "starting_structure": "a calculated one from the Alexandria database"}, "ground_state": {"method": "r²SCAN", "program": "dft", "energy_above_hull_meV_per_atom": 93, "magnetic_order": "none"}, "notes_on_the_results": {"notes": ["The free electrons' plasma energy is 3.41 eV (3.5 across c and 3.2 along c). The mean ε₁ first rises through zero at 0.61 eV, but with an ε₂ of 44 that is too damped to count as a plasmon. The lowest zero that is sharp, or has little loss, is the plasmon at 16.27 eV.", "Up to 8 eV, the mean ε₂ of the transitions between bands has a local peak of 19 at 4.1 eV. It is already over 1 at 0.3 eV, the lowest energy that is looked at, so no onset is given. A clear window, in which it stays under 1 just above the plasmon, is looked for only where the plasmon lies under 5 eV.", "At 633 nm, by axis, ε is 4.7 + 13i across c and 2.1 + 23i along c. Depending on the polarisation, it reflects 42% across c and 55% along c, a contrast of 13 points.", "The absorption of a small sphere of it in water has no strong, clear peak between 0.5 and 5 eV, but rises to 41 μm² per μm³ by 5 eV. The sphere's plasmon needs ε₁ near −3.5 and a small ε₂.", "From 0.80 eV to 1.39 eV, ε₁ is negative for one polarisation and positive for another, and that is the widest of several such stretches. But to count as hyperbolic it has to be larger in size than ε₂ in both, and no such range is 0.05 eV wide. Within that stretch it comes nearest at 1.17 eV, where ε is −9.0 + 21i across c and 7.5 + 18i along c."]}, "run_times": {"this_property": ["r²SCAN single point with independent-particle optics (9 atoms, 468 k-points, 120 bands, k·p interpolation between the k-points): 79 s on 4 vCPUs (AMD EPYC)."]}}